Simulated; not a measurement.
{"formula": "Zr6Ru7Al16", "space_group": "Fm-3m", "property": "surface energy and work function", "of": {"face": "(1 0 0)", "terminations": ["4 Al, with Zr at 0.47 Å beneath it as cut", "4 Al, with Zr4Ru3 at 1.47 Å beneath it as cut"]}, "method": {"name": "r²SCAN on a slab", "program": "dft", "known_error": "In our r²SCAN tests on four faces of Fe and Ni, work functions were 0.25 to 1.0 eV too low, and Fe's mean surface energy matched measurement; other magnets' are untested."}, "notes": ["The slab was started in the crystal's magnetic order, and no other was tried at the face.", "The surface stress is rough: in our test on one face of a metal, it went from 0.8 to 1.9 N/m with the mesh and the thickness.", "The cut breaks 15.8 Al–Al (2.76 to 2.77 Å), 15.8 Ru–Al (2.50 to 2.70 Å), 15.8 Zr–Al (2.91 to 3.00 Å), 5.3 Zr–Ru (3.11 Å) and 5.3 Zr–Zr (3.56 Å) bonds per nm², for the two new faces together.", "The slab's two sides differ, so its energy and stress are their means, and any pair of numbers is in the order of the terminations.", "The slab is bare and stoichiometric. A learned potential (PET-OMat) chose its cut and starting positions, from which r²SCAN relaxed it, with its middle held. A reconstruction may have been missed, and no other thickness was tried."], "caution": "The crystal's structure or ground state is in some doubt; see the notes after the results.", "values": {"mean_surface_energy_J_per_m2": 2.04, "work_function_eV": [4.13, 3.94], "mean_tensile_surface_stress_averaged_over_directions_N_per_m": 0.7, "outer_atoms_move_out_from_slab_middle_A": [{"Al": -0.09}, {"Al": -0.26}]}, "structure": {"cell": {"a": 12.293}, "sites": [["Zr", "24e", 0.2943, 0, 0], ["Ru", "4a", 0, 0, 0], ["Ru", "24d", 0, 0.25, 0.25], ["Al", "32f", 0.1194, 0.1194, 0.1194], ["Al", "32f", 0.3353, 0.3353, 0.3353]], "relaxed_in": "r²SCAN", "starting_structure": "a calculated one from the Materials Project", "slab": {"atoms": 58, "thickness_A": 12.2, "surface_cell": {"a": 8.71, "b": 8.71, "gamma": 90.0}}}, "ground_state": {"method": "r²SCAN", "program": "dft", "energy_above_hull_meV_per_atom": 23, "magnetic_order": "antiferromagnetic"}, "notes_on_the_results": {"notes": ["Another cut of this face gives 2.1 J/m², as the mean of its two sides.", "The remaining notes are on the crystal's structure and ground state.", "Only some starts reach its moments, and DFT often gives such a metal moments that the real one lacks, so this one's may not be real.", "In its magnetic order, a distortion strains the crystal by up to 0.4% and shifts atoms by up to 0.03 Å, which is averaged out in the structure that is given."]}, "run_times": {"this_property": ["The learned potential PET-OMat, first guess at the structure, which DFT may not use (58 atoms): 10 s on 4 vCPUs (Intel Xeon).", "The learned potential PET-OMat, screening and relaxations of candidate slabs, 5 runs: from 10 s (at most 96 atoms) to 3.4 min (at most 175 atoms, 5 faces) on 16 vCPUs, summing to 7.7 min.", "r²SCAN relaxation in a fixed cell, 6 runs (spin-polarised, cell with vacuum): from 2.2 min (58 atoms, 25 k-points, 7 steps) to 20 min (116 atoms, 15 k-points, 11 steps) on 16 vCPUs, summing to 53 min.", "r²SCAN relaxation in a fixed cell (116 atoms, 15 k-points, spin-polarised, cell with vacuum, 12 steps): 46 s on one H100 GPU.", "r²SCAN single point, 4 runs (spin-polarised): from 7 s (58 atoms, 294 k-points) to 24 s (116 atoms, 28 k-points, cell with vacuum) on one H100 GPU, summing to 61 s.", "r²SCAN single point, 5 runs (spin-polarised): from 3.1 min (58 atoms, 49 k-points, cell with vacuum) to 15 min (116 atoms, 35 k-points, cell with vacuum) on 16 vCPUs, summing to 38 min.", "Together these used 26 vCPU-hours and 1.8 min of an H100.", "These runs were for 6 cuts of its faces together."]}}